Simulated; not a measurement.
{"formula": "Rh5ZnAl4", "space_group": "P4/mmm", "property": "Bader charges", "method": {"name": "r²SCAN, with Bader's analysis of the density", "program": "our DFT code", "known_error": "In our tests on over 100 crystals, our DFT code's and VASP's mean charges of an element differed by 0.01 e in the median, and by about 0.3 e at most, in perchlorates, where our DFT code's match a calculation with all the electrons."}, "notes": ["Sites are numbered by element in the order of the structure's list, and are given only where an element's atoms differ by 0.05 e or more.", "A Bader charge is not an oxidation state: in a salt it's usually smaller, and in an alloy it also counts how the atoms share the space.", "Our own script averages the atoms' charges, and gives any maximum of the density on a bond between two like atoms of a non-metal or metalloid to those atoms.", "Electrons between the atoms, as in an electride, count as an atom's unless the density has a maximum there."], "structure": {"cell": {"a": 2.975, "c": 14.914}, "sites": [["Rh", "1a", 0, 0, 0], ["Rh", "2g", 0, 0, 0.1988], ["Rh", "2g", 0, 0, 0.3968], ["Zn", "1d", 0.5, 0.5, 0.5], ["Al", "2h", 0.5, 0.5, 0.1007], ["Al", "2h", 0.5, 0.5, 0.3026]], "relaxed_in": "r²SCAN", "starting_structure": "a calculated one from the Open Quantum Materials Database"}, "values": {"mean_charges_e": {"Rh": -1.77, "Zn": 0.45, "Al": 2.1}, "charges_of_unlike_sites_e": {"Rh1": -2.04, "Rh2": -2.0, "Rh3": -1.4}, "mean_basin_volumes_Å3": {"Rh": 20.3, "Zn": 10.6, "Al": 4.9}}, "ground_state": {"method": "r²SCAN", "program": "our DFT code", "energy_above_hull_meV_per_atom": 4, "magnetic_order": "none"}, "run_times": {"this_property": ["Our DFT code, r²SCAN single point with Bader charges (10 atoms, 676 k-points): 22 s on 4 vCPUs (AMD EPYC)."]}}